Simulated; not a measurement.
{"formula": "Nb2V3Mn", "space_group": "R-3m", "property": "Bader charges", "method": {"name": "r²SCAN, with Bader's analysis of the density", "program": "our DFT code", "known_error": "In our tests on over 100 crystals, our DFT code's and VASP's mean charges of an element differed by 0.01 e in the median, and by about 0.3 e at most, in perchlorates, where our DFT code's match a calculation with all the electrons."}, "notes": ["A Bader charge is not an oxidation state: in a salt it's usually smaller, and in an alloy it also counts how the atoms share the space.", "Our own script averages the atoms' charges, and gives any maximum of the density on a bond between two like atoms of a non-metal or metalloid to those atoms.", "Electrons between the atoms, as in an electride, count as an atom's unless the density has a maximum there."], "caution": "The crystal's structure or ground state is in some doubt; see the notes after the results.", "values": {"mean_charges_e": {"Nb": 0.54, "V": 0.07, "Mn": -1.29}, "mean_basin_volumes_Å3": {"Nb": 16.3, "V": 12.9, "Mn": 16.4}}, "structure": {"cell": {"a": 5.044, "c": 11.937}, "sites": [["Nb", "6c", 0, 0, 0.3745], ["V", "9d", 0.5, 0, 0.5], ["Mn", "3a", 0, 0, 0]], "relaxed_in": "r²SCAN", "starting_structure": "a calculated one from the Alexandria database"}, "ground_state": {"method": "r²SCAN", "program": "our DFT code", "energy_above_hull_meV_per_atom": 0, "magnetic_order": "antiferromagnetic", "kind_of_order_is_decided_in_this_method": false}, "notes_on_the_results": {"notes": ["The remaining notes are on the crystal's structure and ground state.", "The magnetic order is undecided, since the lowest states are too close to rank with confidence. DFT often gives a metal weak moments that the real one lacks, so this one's may not be real."]}, "run_times": {"this_property": ["Our DFT code, r²SCAN single point with Bader charges (12 atoms, 500 k-points, spin-polarised): 60 s on 16 vCPUs (AMD EPYC)."]}}